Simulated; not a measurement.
{"fragment": "CH", "formula": "CH", "face": "tetragonal MoSi₂(112)", "about": "Part of a network of reactions for the thermal atomic layer deposition of MoSi2 on itself. The slab was cut from the crystal at rev-vdW-DF2's lattice (a = 3.215, c = 7.867 Å), and is 8.3 Å thick, with its lowest 57% of atoms held and Si outermost. In rev-vdW-DF2 it had the lowest surface energy of 19 endings of 9 low-index faces that aren't polar, each in its smallest cell, at chemical potentials midway between those of the film's equilibria with its two neighbouring solids. In rev-vdW-DF2's tests of this slab with Cl, CO and an adatom, a finer k-mesh than the energies' moved an energy of adsorption by up to 0.02 eV (1.8%), a wider cell (where the site was the same) by 0.03 eV (2.3%), and more held layers by 0.09 eV (7.4%), where the percentages are of those energies' mean size. Its outer atoms shift off their symmetric places, in patterns that lie within 0.02 eV a cell of one another. The film is taken to be this form of the crystal, though it may grow in another, or be amorphous.", "method": "Plane-wave PAW DFT. rev-vdW-DF2 made the structures and vibrations, from starts that learned potentials proposed, and r²SCAN+rVV10, optB88-vdW and RPBE are single points on those structures. optB88-vdW is close kin to rev-vdW-DF2, so their agreement shows little, and RPBE has no dispersion, so it binds large fragments too weakly. A star marks what is adsorbed. Each fragment is alone in its cell on a clean face, where a film that grows is crowded and rough. Energies are electronic, with no zero-point energy unless they say so. The slab is Mo24Si60, with its lowest 48 atoms held, in a cell of 1.24 nm² by 22.5 Å, with a dipole correction. Its k-mesh is 2×2 shifted for structures and 3×3 for energies, which are extrapolated from a Gaussian smearing of 0.2 eV. Each energy had a search for lower electronic states. rev-vdW-DF2's also tested for a magnet, and the other methods have spin only where it found one. Free molecules and solids were relaxed in rev-vdW-DF2 too, in cells and meshes of their own, and each method has one cutoff for them and the slab. Atoms count as bonded within 1.22 times the sum of their covalent radii plus 0.1 Å, and hollows of different stacking aren't told apart. Wavenumbers are with the slab held still, so by the reduced mass the stretch of a bond to one of its atoms is too low, by up to about half where that atom is much the lighter.", "search": "The learned potential PET-MAD relaxed 32 starts, which were made by docking it at random sites. It then tried 16 changes to the lowest. Another learned potential relaxed 48 more starts. DFT relaxed 2 of the proposed structures.", "known_errors": ["Against 9 binding energies of H, O and small molecules on Ru, Rh and Ir, derived from measurements, the mean absolute error was 0.33 eV (29% of the mean size) in rev-vdW-DF2, 0.49 (43%) in r²SCAN+rVV10, 0.33 (29%) in optB88-vdW and 0.29 (25%) in RPBE. In rev-vdW-DF2, all of them were too strong. RPBE's error is mostly that of NH₃ and two alkanes, which it binds too weakly or not at all. In rev-vdW-DF2, 7 differences between them of over 0.2 eV (0.61 on average) were 25% off, and 100% had the right sign. So rev-vdW-DF2 missed our pass mark (0.2 eV and 25%, with differences under 50% off and 85% right in sign). Trends between faces are barely tested. No measured case had a halogen, a precursor or a large ligand, or was on Mo or a compound.", "A random 75 early fragments were searched again, about three times as hard and from another seed. In rev-vdW-DF2 that found a state over 0.1 eV lower (3% of a mean formation energy) in 6 of them, by at most 0.8 eV. The larger ones among them had had about 50 to 65 starts on PET-MAD, where later ones have 112."], "formation_energy_eV": {"reaction": "CH4(g) → CH* + 1.5 H2(g)", "rev-vdW-DF2": 0.8, "r²SCAN+rVV10": 0.85, "optB88-vdW": 0.78, "RPBE": 1.18, "range": "0.40 eV, 44% of their mean size (0.07 eV without RPBE)", "signs": "agree"}, "in_rev-vdW-DF2": {"bonded": "C to 1 Mo and 2 Si", "bonds_to_the_slab_Å": {"C1–Si(s)": [1.82, 1.84], "C1–Mo(s)": [2.32]}, "own_bonds_Å": {"C1–H2": 1.09}, "bader_charge_e": -1.67, "bader_charges_e": {"C1": -1.73, "H2": 0.07}, "work_function_eV": {"clean": 4.58, "with_it": 4.45}, "d_band_centre_of_the_bonded_atoms_when_clean_eV": -0.28, "largest_move_of_a_slab_atom_Å": 0.54, "wavenumbers_cm-1": "324 580 656 681 871 3055", "poses_and_their_eV_above_it_on_the_structures_mesh": [["C to 1 Mo and 2 Si", 0.0], ["C to 1 Mo and 3 Si", 1.05]], "structure_Å": "C1 0.00 0.00 0.63; H2 -0.34 -0.27 1.63; Mo(s) -0.07 -1.50 -1.14; Si(s) -1.07 1.00 -0.45; Si(s) 1.77 0.03 0.11"}, "doubts": ["Some of these results are doubtful; see the notes after them."], "notes_on_the_results": {"doubts": ["It moves distant atoms of the slab by up to 0.46 Å, so its energy may include a change of the face itself."]}, "run_times": ["a search for a fragment's poses with the learned potential PET-MAD (86 atoms): 176 s on 16 vCPUs (AMD EPYC).", "relaxations with a learned potential, and not DFT (86 atoms): 9 s on one shared H100.", "rev-vdW-DF2 relaxation of a slab, 3 runs (84 to 86 atoms): 23 to 85 s each on 16 vCPUs (AMD EPYC).", "rev-vdW-DF2 single point on a slab, with a search for lower electronic states, 3 runs (84 to 86 atoms): 14 to 278 s each on 16 vCPUs (AMD EPYC).", "r²SCAN+rVV10 single point on a slab, with a search for lower electronic states, 2 runs (84 to 86 atoms): 67 to 153 s each on 16 vCPUs (AMD EPYC).", "optB88-vdW single point on a slab, with a search for lower electronic states, 2 runs (84 to 86 atoms): 36 to 54 s each on 16 vCPUs (AMD EPYC).", "RPBE single point on a slab, with a search for lower electronic states, 2 runs (84 to 86 atoms): 15 to 41 s each on 16 vCPUs (AMD EPYC).", "rev-vdW-DF2 force constants of an adsorbate by finite differences in the DFT code (86 atoms): 299 s on 16 vCPUs (AMD EPYC)."]}